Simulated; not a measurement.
{"material": "amorphous As₂₃Sb₂₁S₅₆", "family": "chalcogenide glasses", "design": {"Ge": 0, "As": 23, "Sb": 21, "Si": 0, "Ga": 0, "chalcogens": {"S": 100}}, "nominal_atomic_percent": {"As": 23, "Sb": 21, "S": 56.0}, "method": "One small cell of this glass, which a learned potential quenched from the melt. r²SCAN-D3 in the DFT code relaxed the atoms without spin, in a cell whose volume the potential had set, and HSE06 was run on the result. A gap lies between a cell's highest filled and lowest empty levels at Γ. The gap without tail states leaves about four orbitals per hundred atoms out of each band. The formation energy is from the elements' crystals, with no correction. The quench is many orders of magnitude faster than any real melt's, and the glass has no hydrogen or pores, so a deposited film may be denser or lighter. This composition may crystallise or unmix when it is really melted. In tests r²SCAN-D3 lowered the potential's resting cells by 20 to 75 meV/atom, so the potential's structures are approximate. No glass with Sb and without Ge was compared with measurements. In such selenides this potential has given Sb four Se at 2.72 Å, where measured Ge–Ga–Sb–Se glasses have three at 2.58 Å, so this network may be its artefact.", "check_against_measurements": "None of these values has been checked against measurements.", "atoms_in_the_cell": {"As": 18, "S": 46, "Sb": 18}, "shows_crystalline_order": false, "formation_energy_ev_per_atom": -0.141, "r2scan_gap_ev": 1.686, "r2scan_gap_without_tail_states_ev": 2.05, "hse06_gap_ev": 2.155, "hse06_gap_without_tail_states_ev": 2.542, "relaxation": {"converged": true, "steps": 57, "energy_change_ev": -2.034, "largest_force_left_ev_per_angstrom": 0.019}, "structure_from_the_learned_potential": {"cubic_cell_side_angstrom": 13.206, "positions_angstrom": {"As": [[0.553, 10.529, 0.533], [3.377, 4.774, 8.468], [2.653, 7.767, 9.394], [0.846, 12.001, 5.366], [3.817, 1.972, 4.501], [6.314, 12.081, 12.288], [6.391, 3.988, 5.077], [2.473, 1.226, 12.955], [12.872, 3.676, 0.668], [6.691, 11.827, 9.72], [7.123, 2.216, 8.266], [3.066, 12.393, 6.589], [2.224, 9.271, 3.404], [1.513, 1.766, 3.542], [8.339, 0.443, 9.549], [4.072, 0.366, 1.487], [7.172, 8.555, 8.634], [7.299, 2.147, 0.175]], "S": [[6.87, 5.486, 3.421], [12.451, 12.146, 12.789], [9.626, 7.203, 5.572], [1.458, 9.507, 11.911], [7.032, 12.32, 2.873], [6.793, 5.327, 6.779], [8.313, 10.294, 9.605], [8.005, 11.495, 6.123], [2.209, 12.98, 2.683], [1.172, 5.191, 4.305], [2.497, 5.686, 10.355], [5.286, 1.229, 7.554], [1.537, 0.654, 8.979], [11.334, 1.991, 8.923], [0.455, 1.023, 5.398], [11.168, 9.546, 10.639], [8.465, 1.937, 6.394], [4.531, 11.403, 5.217], [8.751, 7.005, 9.142], [11.955, 2.357, 12.318], [8.186, 0.144, 12.699], [8.355, 2.398, 2.176], [5.778, 8.011, 10.32], [3.838, 2.223, 11.452], [7.15, 10.146, 12.974], [4.009, 8.048, 4.172], [2.59, 12.379, 12.026], [5.072, 7.471, 0.586], [7.856, 8.622, 2.734], [10.415, 0.134, 4.018], [11.985, 9.128, 0.971], [4.085, 4.146, 5.111], [11.677, 5.594, 0.377], [0.471, 8.153, 8.913], [8.68, 3.486, 12.142], [2.884, 10.672, 8.048], [8.716, 7.172, 12.621], [4.621, 2.35, 2.407], [1.54, 3.772, 7.567], [11.825, 2.889, 2.549], [12.663, 11.457, 7.061], [3.275, 6.808, 7.388], [1.755, 7.75, 1.716], [11.644, 5.275, 9.754], [11.629, 4.11, 6.122], [0.535, 8.652, 4.768]], "Sb": [[7.3, 6.127, 10.913], [12.828, 6.818, 3.302], [10.158, 4.039, 8.197], [6.269, 13.188, 5.15], [9.045, 11.283, 3.764], [10.548, 10.577, 12.758], [5.799, 9.506, 1.787], [3.794, 6.369, 2.357], [7.211, 7.362, 5.037], [10.308, 5.244, 4.302], [13.013, 3.276, 10.22], [9.231, 5.155, 0.73], [10.387, 1.036, 1.727], [12.868, 7.928, 11.303], [0.791, 11.462, 9.146], [9.685, 13.16, 7.247], [0.516, 5.808, 6.606], [3.728, 0.21, 10.019]]}}, "structure_relaxed_by_dft": {"cubic_cell_side_angstrom": 13.206, "positions_angstrom": {"As": [[12.748, 10.875, 0.953], [3.725, 4.137, 8.941], [3.579, 7.125, 10.217], [1.117, 11.961, 5.298], [4.059, 2.06, 4.627], [6.403, 12.249, 11.731], [6.788, 4.074, 4.812], [2.318, 2.269, 13.181], [11.774, 4.57, 0.107], [7.359, 11.585, 9.454], [7.445, 1.932, 8.51], [3.164, 12.176, 6.844], [2.14, 9.05, 4.612], [1.644, 1.868, 3.782], [9.021, 0.154, 9.406], [3.924, 0.892, 1.367], [8.692, 8.946, 8.091], [6.933, 2.006, 0.067]], "S": [[6.669, 5.759, 3.304], [10.913, 11.421, 12.976], [9.864, 7.704, 4.68], [1.087, 10.376, 12.483], [6.869, 12.528, 2.695], [7.73, 5.352, 6.359], [9.091, 10.182, 9.995], [8.363, 11.591, 5.763], [2.495, 13.15, 2.818], [1.326, 4.696, 4.746], [3.208, 5.018, 11.006], [5.723, 0.679, 7.854], [1.156, 13.123, 9.273], [11.751, 1.938, 8.657], [0.56, 0.972, 5.513], [11.624, 8.224, 11.084], [8.762, 2.087, 6.605], [4.737, 11.372, 5.425], [9.542, 6.945, 8.705], [10.961, 3.084, 11.85], [8.173, 0.334, 12.399], [8.304, 2.75, 1.688], [6.517, 8.36, 8.387], [3.501, 1.93, 11.259], [6.841, 10.278, 12.649], [3.856, 7.556, 4.497], [0.857, 0.576, 12.786], [4.803, 7.761, 0.593], [7.66, 8.903, 2.486], [10.39, 0.546, 3.647], [11.994, 8.757, 1.398], [4.589, 4.009, 5.594], [10.03, 5.917, 0.669], [1.436, 7.79, 9.895], [7.347, 3.577, 11.645], [2.903, 10.254, 8.017], [7.444, 7.173, 11.546], [4.592, 2.744, 2.528], [1.811, 3.38, 7.952], [11.974, 3.216, 1.951], [12.823, 11.081, 6.696], [3.891, 6.287, 8.11], [2.055, 9.282, 2.377], [12.319, 5.213, 9.54], [11.629, 4.375, 6.269], [0.107, 8.02, 5.007]], "Sb": [[7.244, 6.18, 9.291], [13.142, 6.192, 3.384], [10.419, 4.016, 8.405], [6.285, 0.082, 5.332], [9.034, 11.636, 3.269], [10.153, 8.986, 12.915], [5.652, 9.989, 1.627], [3.148, 7.042, 2.15], [7.35, 7.609, 4.787], [10.427, 5.407, 4.219], [13.085, 3.023, 10.387], [7.557, 5.442, 0.027], [10.381, 1.4, 1.349], [0.523, 7.971, 12.231], [0.667, 10.701, 8.917], [10.023, 13.173, 6.873], [0.681, 5.447, 7.045], [2.534, 12.812, 11.241]]}}, "run_times": ["a learned potential's quench at 0.5 K/ps in LAMMPS, 4 melts to a run, 4 runs (400 atoms): 4,699 to 6,970 s each on 4 vCPUs (AMD EPYC, Intel Xeon).", "a learned potential's quench of 6 small cells in LAMMPS (82 atoms): 250 s on 4 vCPUs (AMD EPYC).", "r²SCAN-D3 relaxation, 6 runs (81 to 82 atoms): 55 to 523 s each on 16 vCPUs (AMD EPYC, Intel Xeon).", "r²SCAN-D3 single point, 6 runs (81 to 82 atoms): 8 to 21 s each on 16 vCPUs (AMD EPYC, Intel Xeon).", "HSE06 single point, 6 runs (81 to 82 atoms): 20 to 62 s each on 16 vCPUs (AMD EPYC, Intel Xeon)."]}